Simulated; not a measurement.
{"formula": "Am(BH4)2", "space_group": "Fdd2", "property": "electric field gradients and quadrupole couplings", "method": {"name": "r²SCAN", "program": "dft", "known_error": "In our tests on 74 crystals, none a known magnet or with a U, 83 quadrupole couplings lay typically 10% from the measured ones, but small ones can be far off, and in four salts with nearly degenerate d orbitals Fe's Mössbauer splittings were mostly 1.6 to 3 times too large."}, "notes": ["The gradients are for atoms at rest. Vzz is the tensor's principal value of largest size. A coupling is the size of eQVzz/h, for the isotope's tabulated quadrupole moment Q (Stone, IAEA, INDC(NDS)-0833, 2021). A site's number counts its element's sites in the structure's order.", "Spin–orbit coupling is left out, which can move the gradients at and beside Am. In our tests it moved some heavy elements' by next to nothing, and Bi's in Bi₂Se₃ by over half.", "The gradients are those of the magnetic state, whose order, uneven filling of the orbitals or slight distortion can give a site a gradient or an asymmetry that the structure's symmetry forbids. Where it makes a site's atoms differ, the largest is given. An NQR line leaves out the hyperfine field of that order, which would split it.", "Our tests had no ²H.", "The remaining notes are on the crystal's structure and ground state.", "Nearly all the compounds of Am from which the hull is built are copies of like elements' compounds, so a missing competing phase is likelier than usual.", "A partly filled 5f shell has several states in r²SCAN, and a calculation can end in one that is up to 0.1 eV per atom above the lowest, with another gap and another ranking of the magnetic orders. In our tests against measurement, r²SCAN bound trivalent americium too weakly, by about 0.8 eV for each Am atom, and tetravalent by 0.4. So it can make americium divalent where it really isn't.", "The ground state's moments on americium are the spins alone, without the orbital moments that spin–orbit coupling brings. In trivalent americium, the usual kind, the orbital moment cancels the spin, so americium may really have no moment.", "r²SCAN puts the filled 5f levels of americium too high and the empty ones too low, so the real gap may be much wider than r²SCAN's.", "The ground state's two gaps alone don't show whether spin–orbit coupling has inverted the bands.", "With spin–orbit coupling a gap in r²SCAN is usually too narrow, unless the bands are inverted, so it needn't be nearer the real one than the gap without.", "r²SCAN can choose the wrong magnetic order, or give one to a crystal that really has none."], "caution": "The crystal's structure or ground state is in some doubt; see the notes after the results.", "values": {"sites": {"Am": {"Vzz_1e21_V_per_m2": null}, "B": {"Vzz_1e21_V_per_m2": -0.42, "asymmetry": 0.68, "Vzz_axis": "at 26° to the line to its nearest atom, an H", "isotope": "11B", "quadrupole_coupling_size_MHz": 0.413, "highest_NQR_line_MHz": 0.222}, "H1": {"Vzz_1e21_V_per_m2": 1.81, "asymmetry": 0.14, "isotope": "2H", "quadrupole_coupling_size_MHz": 0.125, "highest_NQR_line_MHz": 0.098}, "H2": {"Vzz_1e21_V_per_m2": 1.79, "asymmetry": 0.16, "isotope": "2H", "quadrupole_coupling_size_MHz": 0.123, "highest_NQR_line_MHz": 0.098}, "H3": {"Vzz_1e21_V_per_m2": 1.65, "asymmetry": 0.2, "isotope": "2H", "quadrupole_coupling_size_MHz": 0.114, "highest_NQR_line_MHz": 0.091}, "H4": {"Vzz_1e21_V_per_m2": 1.62, "asymmetry": 0.16, "isotope": "2H", "quadrupole_coupling_size_MHz": 0.112, "highest_NQR_line_MHz": 0.089}}}, "structure": {"cell": {"a": 7.766, "b": 13.093, "c": 8.815}, "sites": [["Am", "8a", 0, 0, 0], ["B", "16b", 0.0105, 0.2302, 0.9896], ["H", "16b", -0.0026, 0.2025, 0.5844], ["H", "16b", 0.0328, 0.2671, 0.864], ["H", "16b", 0.1153, 0.4233, 0.2612], ["H", "16b", 0.1257, 0.0698, 0.2479]], "relaxed_in": "r²SCAN", "starting_structure": "a guess, made by putting other elements into another crystal's structure, with its cell estimated from like compounds, by learned potentials and a fit to DFT's volumes"}, "ground_state": {"method": "r²SCAN", "program": "dft", "energy_above_hull_meV_per_atom": 0, "magnetic_order": "ferromagnetic"}, "notes_on_the_results": {"notes": ["In 10²¹ V/m², Vzz comes out as +9.41 (asymmetry 0.62) at Am. That isn't given as a value, since the f shell may be partly filled, and this calculation can't be relied on for which of its orbitals are filled.", "By Löwdin's projections, B's p orbital along the axis of Vzz holds 0.95 electrons, and the two across it 0.88 each on average. These counts move charge from anions to cations, so they compare only between sites with like neighbours, and to about 0.03 electron. In our tests an imbalance of under 0.2 electron followed the gradient poorly.", "The remaining notes are on the crystal's structure and ground state.", "The gap depends on the magnetic order: on the k-points of the final runs in r²SCAN, an order with opposed spins at +4.4 meV per Am has a gap about 0.3 eV wider than the given order's."]}, "run_times": {"this_property": ["r²SCAN single point with electric field gradients (22 atoms, 256 k-points, spin-polarised): 23 s on 16 vCPUs (Intel Xeon).", "r²SCAN single point (22 atoms, 256 k-points, spin-polarised): 30 s on 16 vCPUs (Intel Xeon).", "Together these used 14 vCPU-minutes."]}}